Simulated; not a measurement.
{"material": "amorphous Ti₀.₉Si₀.₁O₂ on monolayer WSe₂", "family": "amorphous insulators on monolayer channels", "design": {"channel": "WSe2", "host": "Ti", "guest": "Si", "share": 0.1, "nitrogen": 0}, "what": "one cell of amorphous Ti₀.₉Si₀.₁O₂", "formula": "Ti32O72Si4", "method": "Quenched from the melt with the learned potential PET-MAD, which also gave the vibrations, and relaxed with its cell in r²SCAN (our DFT code). The gap with vibrations is from one snapshot, so its difference from the gap at rest is noisy. A gap is at Γ. It passes over one filled level for every 20 anions, and up to as many empty ones that are spread over fewer than ten atoms. The number of empty levels that are passed over is 2 in r²SCAN, 0 in HSE06, and in dielectric-dependent PBE0 0 at rest and 4 in the snapshot. So those four gaps may not all end on the same level. With no empty level passed over in each, and the same filled ones, the gaps would be 3.14, 4.35, 5.05 and 4.81 eV. Our DFT code is version 0.2.0, and VASP is version 6.6.1, in our patched build r10. PET-MAD gives forces in two ways, as the gradient of its energy and by a quicker direct prediction, which needn't agree with it. This cell was quenched with the gradient, and the glasses in the method's own check against measurements with the direct forces. The optical permittivity is from r²SCAN in VASP.", "check_against_measurements": {"summary": "This method failed its check, against 20 barriers for holes by photoemission on MoS₂ and WS₂ of one or more layers. A change of insulator was 1.31 eV off (root mean square), where 0.5 was allowed and predicting no change gives 1.28. The values were 1.0 eV off, and the worst, one each of TiO₂ and ZnO, 2.5 eV. Three changes of channel on silica were 0.95 eV off, against 0.57. Six conduction edges by internal photoemission were from 0.4 eV too low to 1.4 eV too high. These figures are from before hydrogen was tethered to the anions in the melt. The channel's gap, which the barrier for electrons subtracts, is unchecked, as are the density, the permittivity and the bonds.", "properties": {}}, "caveats": ["By our own rule, a cell is partly crystallised if its cations' strongest Bragg peak is over half a perfect crystal's. Glassy ones have 0.15 to 0.4 of it, and some lie between.", "The hybrid's gaps of these glasses can miss those of real films by about 2 eV either way. Silica's is 9.9 eV against a measured 8.9 (Afanas'ev and Stesmans, 2000)."], "quench_ps": 14.1, "partly_crystallised": false, "density_g_cm3": 3.046, "optical_permittivity_zz": 4.129, "gap_ev": {"r2scan": 3.358, "hse06": 4.353, "dielectric_dependent_pbe0": 5.048, "dielectric_dependent_pbe0_with_vibrations": null}, "cations": {"Si": {"anions_around": 4.0, "median_bond_angstrom": 1.624}, "Ti": {"anions_around": 5.031, "median_bond_angstrom": 1.892}}, "largest_force_left_ev_angstrom": 0.05, "structure_from_learned_potential": {"lattice_angstrom": [[11.581, 0.0, 0.0], [0.0, 11.581, 0.0], [0.0, 0.0, 11.581]], "sites_fractional": [["O", 0.0222, 0.4262, 0.1563], ["O", 0.1066, 0.3108, 0.3339], ["Si", 0.3509, 0.1098, 0.809], ["O", 0.2919, 0.1232, 0.6822], ["O", 0.8419, 0.3712, 0.3094], ["O", 0.8454, 0.4468, 0.9259], ["O", 0.202, 0.2426, 0.1012], ["O", 0.7294, 0.0715, 0.4228], ["O", 0.4277, 0.127, 0.1121], ["Ti", 0.114, 0.6646, 0.3469], ["O", 0.616, 0.2484, 0.3611], ["Ti", 0.5111, 0.9977, 0.13], ["O", 0.5609, 0.0053, 0.3031], ["O", 0.6492, 0.7503, 0.0365], ["O", 0.9113, 0.2838, 0.7489], ["O", 0.2908, 0.5508, 0.837], ["O", 0.25, 0.3334, 0.5145], ["O", 0.0753, 0.3688, 0.9056], ["Ti", 0.6367, 0.6495, 0.4223], ["O", 0.3883, 0.3904, 0.0608], ["O", 0.7798, 0.2143, 0.9401], ["O", 0.0511, 0.5767, 0.7794], ["Ti", 0.503, 0.4914, 0.0865], ["Ti", 0.3543, 0.6886, 0.8109], ["Ti", 0.5735, 0.0928, 0.4297], ["Ti", 0.7948, 0.2476, 0.3809], ["O", 0.9288, 0.6314, 0.601], ["O", 0.4323, 0.848, 0.1854], ["Ti", 0.8588, 0.2004, 0.6343], ["O", 0.402, 0.7221, 0.6486], ["Ti", 0.6172, 0.0299, 0.7237], ["Ti", 0.2872, 0.0456, 0.5469], ["Ti", 0.7317, 0.0067, 0.2654], ["Si", 0.5681, 0.379, 0.3225], ["Ti", 0.8178, 0.137, 0.0638], ["O", 0.1543, 0.6617, 0.5932], ["O", 0.4886, 0.0859, 0.7933], ["O", 0.0166, 0.7597, 0.4288], ["O", 0.2792, 0.0074, 0.8744], ["Ti", 0.712, 0.4983, 0.8614], ["O", 0.1152, 0.6015, 0.008], ["O", 0.4636, 0.6533, 0.3634], ["Ti", 0.0791, 0.7179, 0.0998], ["Ti", 0.6428, 0.4315, 0.5816], ["O", 0.5042, 0.9224, 0.9943], ["O", 0.972, 0.0796, 0.6497], ["O", 0.5017, 0.361, 0.5826], ["Ti", 0.3934, 0.3044, 0.4854], ["Ti", 0.6683, 0.7773, 0.8738], ["O", 0.7905, 0.6971, 0.4393], ["Ti", 0.7568, 0.7232, 0.1582], ["O", 0.6836, 0.4173, 0.7354], ["O", 0.6286, 0.5847, 0.5766], ["Ti", 0.1964, 0.8771, 0.8876], ["O", 0.7424, 0.1159, 0.7023], ["O", 0.5893, 0.4115, 0.1899], ["O", 0.0121, 0.5274, 0.3823], ["O", 0.8092, 0.1491, 0.2356], ["Ti", 0.013, 0.9357, 0.658], ["Ti", 0.4595, 0.7714, 0.0308], ["O", 0.7898, 0.8757, 0.8745], ["O", 0.1027, 0.8596, 0.0172], ["O", 0.6543, 0.685, 0.2635], ["O", 0.1864, 0.0857, 0.4391], ["O", 0.1616, 0.9203, 0.5922], ["O", 0.3377, 0.2229, 0.8883], ["Ti", 0.0648, 0.167, 0.385], ["Ti", 0.5105, 0.8388, 0.6009], ["O", 0.59, 0.4926, 0.9608], ["O", 0.5003, 0.709, 0.8784], ["O", 0.636, 0.4698, 0.4038], ["O", 0.2035, 0.7159, 0.2093], ["O", 0.9528, 0.2357, 0.0559], ["Ti", 0.3679, 0.7222, 0.2759], ["O", 0.7585, 0.3026, 0.5391], ["Ti", 0.1392, 0.5086, 0.886], ["Si", 0.9038, 0.7355, 0.5096], ["O", 0.234, 0.788, 0.7625], ["Ti", 0.3437, 0.2434, 0.0431], ["O", 0.2246, 0.5444, 0.3814], ["Ti", 0.1392, 0.4338, 0.4421], ["O", 0.374, 0.913, 0.5469], ["O", 0.2628, 0.7638, 0.4127], ["O", 0.8123, 0.5739, 0.1578], ["O", 0.6003, 0.8673, 0.7405], ["Ti", 0.9227, 0.5039, 0.244], ["O", 0.5873, 0.7956, 0.4838], ["O", 0.9015, 0.0119, 0.0278], ["Ti", 0.9195, 0.3144, 0.9072], ["O", 0.9282, 0.194, 0.465], ["O", 0.0745, 0.4515, 0.5881], ["O", 0.9118, 0.7609, 0.0488], ["O", 0.0005, 0.6607, 0.2251], ["O", 0.0377, 0.1291, 0.2427], ["O", 0.4336, 0.6338, 0.1256], ["O", 0.7912, 0.8713, 0.2354], ["Si", 0.05, 0.5772, 0.6403], ["O", 0.5687, 0.0112, 0.5771], ["O", 0.4143, 0.1423, 0.4727], ["Ti", 0.9313, 0.8818, 0.9525], ["O", 0.8981, 0.8532, 0.5896], ["O", 0.4303, 0.3697, 0.347], ["O", 0.7327, 0.65, 0.8227], ["Ti", 0.0659, 0.2734, 0.1648], ["O", 0.313, 0.7743, 0.958], ["O", 0.0371, 0.9009, 0.8159], ["Ti", 0.2536, 0.7801, 0.5697], ["O", 0.6676, 0.04, 0.1146]]}, "structure_after_r2scan": {"lattice_angstrom": [[11.482, -0.25, 0.108], [-0.25, 11.446, 0.124], [0.108, 0.124, 11.606]], "sites_fractional": [["O", 0.0313, 0.4427, 0.1562], ["O", 0.1211, 0.3243, 0.3337], ["Si", 0.3561, 0.1116, 0.8039], ["O", 0.3013, 0.1293, 0.6761], ["O", 0.8531, 0.37, 0.3083], ["O", 0.8527, 0.4556, 0.9248], ["O", 0.1945, 0.2406, 0.0955], ["O", 0.7271, 0.0677, 0.4255], ["O", 0.4147, 0.1111, 0.1094], ["Ti", 0.1071, 0.684, 0.3384], ["O", 0.6215, 0.2471, 0.3638], ["Ti", 0.5035, 0.9865, 0.1309], ["O", 0.554, 0.0028, 0.3065], ["O", 0.6441, 0.7419, 0.0415], ["O", 0.9188, 0.2874, 0.7518], ["O", 0.2873, 0.543, 0.8462], ["O", 0.2618, 0.367, 0.52], ["O", 0.0766, 0.3669, 0.9209], ["Ti", 0.6396, 0.6497, 0.4282], ["O", 0.3977, 0.3757, 0.0711], ["O", 0.7755, 0.2165, 0.9408], ["O", 0.052, 0.5494, 0.7629], ["Ti", 0.5089, 0.4864, 0.0916], ["Ti", 0.35, 0.6844, 0.8125], ["Ti", 0.5702, 0.0896, 0.4326], ["Ti", 0.7992, 0.2432, 0.3828], ["O", 0.9309, 0.6254, 0.5963], ["O", 0.4289, 0.8384, 0.1832], ["Ti", 0.869, 0.2048, 0.6351], ["O", 0.3971, 0.7181, 0.6476], ["Ti", 0.6213, 0.0269, 0.7301], ["Ti", 0.2871, 0.0421, 0.5476], ["Ti", 0.7256, 0.0029, 0.2695], ["Si", 0.5782, 0.3795, 0.3281], ["Ti", 0.8094, 0.1355, 0.0661], ["O", 0.1618, 0.6327, 0.5711], ["O", 0.4952, 0.0915, 0.7951], ["O", 0.0206, 0.7746, 0.4339], ["O", 0.2819, 0.9992, 0.8607], ["Ti", 0.7183, 0.5027, 0.8625], ["O", 0.0976, 0.6229, 0.9929], ["O", 0.4642, 0.6433, 0.3798], ["Ti", 0.0683, 0.7322, 0.0954], ["Ti", 0.6534, 0.4294, 0.5861], ["O", 0.5085, 0.9147, 0.9931], ["O", 0.983, 0.084, 0.6479], ["O", 0.5118, 0.3505, 0.5908], ["Ti", 0.3971, 0.3055, 0.4965], ["Ti", 0.6597, 0.7772, 0.8805], ["O", 0.7952, 0.6988, 0.4383], ["Ti", 0.7558, 0.7201, 0.1591], ["O", 0.6969, 0.4184, 0.7377], ["O", 0.6296, 0.5826, 0.5815], ["Ti", 0.1919, 0.869, 0.8822], ["O", 0.7518, 0.1131, 0.7028], ["O", 0.5987, 0.4126, 0.1946], ["O", 0.0244, 0.5403, 0.3742], ["O", 0.8072, 0.1474, 0.2374], ["Ti", 0.0127, 0.9369, 0.6567], ["Ti", 0.4489, 0.7652, 0.0385], ["O", 0.7757, 0.8942, 0.8749], ["O", 0.0983, 0.8739, 0.0136], ["O", 0.6528, 0.675, 0.2675], ["O", 0.1875, 0.093, 0.4436], ["O", 0.1626, 0.914, 0.5934], ["O", 0.3373, 0.221, 0.8856], ["Ti", 0.0713, 0.1771, 0.3868], ["Ti", 0.5117, 0.8389, 0.6], ["O", 0.594, 0.4882, 0.9617], ["O", 0.4949, 0.7033, 0.8823], ["O", 0.649, 0.4698, 0.4087], ["O", 0.1906, 0.7347, 0.1997], ["O", 0.9409, 0.2476, 0.0652], ["Ti", 0.3566, 0.6835, 0.2925], ["O", 0.7672, 0.3021, 0.5399], ["Ti", 0.1303, 0.5116, 0.8884], ["Si", 0.9056, 0.7374, 0.5131], ["O", 0.222, 0.7716, 0.7595], ["Ti", 0.3398, 0.2326, 0.0413], ["O", 0.2398, 0.5628, 0.3422], ["Ti", 0.1542, 0.4482, 0.433], ["O", 0.3745, 0.9099, 0.5457], ["O", 0.2627, 0.7681, 0.4106], ["O", 0.8105, 0.5696, 0.1533], ["O", 0.5941, 0.8631, 0.7413], ["Ti", 0.924, 0.5108, 0.2412], ["O", 0.5937, 0.7983, 0.4848], ["O", 0.9041, 0.0218, 0.026], ["Ti", 0.9153, 0.3175, 0.9094], ["O", 0.9315, 0.1925, 0.4641], ["O", 0.0547, 0.4324, 0.5637], ["O", 0.8993, 0.7691, 0.0415], ["O", 0.9823, 0.6824, 0.228], ["O", 0.0365, 0.1405, 0.2476], ["O", 0.4283, 0.6201, 0.1337], ["O", 0.7876, 0.8711, 0.2356], ["Si", 0.0467, 0.5569, 0.6252], ["O", 0.5676, 0.0125, 0.5843], ["O", 0.4141, 0.1428, 0.471], ["Ti", 0.9201, 0.8927, 0.9453], ["O", 0.8928, 0.8504, 0.5963], ["O", 0.4395, 0.3723, 0.3582], ["O", 0.7343, 0.6586, 0.8252], ["Ti", 0.0626, 0.2846, 0.1612], ["O", 0.3068, 0.7714, 0.9554], ["O", 0.0316, 0.8983, 0.8123], ["Ti", 0.2534, 0.7731, 0.5692], ["O", 0.6645, 0.0374, 0.117]]}, "notes_on_the_results": {"why_null": "Values of dielectric_dependent_pbe0_with_vibrations that aren't known to be sound are left out."}, "run_times": ["r²SCAN and HSE06 on the channel in our DFT code, 2 runs (3 to 12 atoms): 24 to 45 s each on 16 vCPUs (AMD EPYC, Intel Xeon).", "melt and quench of the film with PET-MAD, 16 runs (135 atoms): 866 to 2,298 s each on 4 vCPUs (AMD EPYC, Intel Xeon).", "relaxation of the sheet on the film with PET-MAD and D3, 16 runs (171 atoms): 312 to 675 s each on 4 vCPUs (AMD EPYC, Intel Xeon).", "r²SCAN+rVV10 relaxation of the stack in our DFT code, 16 runs (171 atoms): 94 to 310 s each on 16 vCPUs (AMD EPYC, Intel Xeon).", "melt, quench and vibrations of the glass with PET-MAD, on its energy's gradient, 6 runs (108 atoms): 4,303 to 5,772 s each on 4 vCPUs (AMD EPYC).", "r²SCAN relaxation of the glass in our DFT code, 6 runs (108 atoms): 199 to 371 s each on 16 vCPUs (AMD EPYC, Intel Xeon).", "levels of the glass in our DFT code, once with HSE06 and twice with dielectric-dependent PBE0, 6 runs (108 atoms): 349 to 1,099 s each on 16 vCPUs (AMD EPYC, Intel Xeon)."]}